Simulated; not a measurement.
{"film": "amorphous In–Ga–Zn oxide (In:Ga:Zn = 2:1:3)", "defect": "an oxygen vacancy", "method": "Plane-wave PAW DFT in VASP 6.6.1, with the potentials In_d, Ga_d_GW, Zn, O and H, at 450 eV, in a periodic amorphous cell of about 72 metal atoms, made self-consistent at the one k-point (¼, ¼, ¼). Each run begins with a rough one in PBEsol, which in a charged cell gives a BRMIX warning, as it starts from neutral atoms. Every run is a single point at a structure that r²SCAN relaxed in our DFT code, in a cell that a learned potential had quenched. A defect's structure is a minimum from a search about one site. It needn't be the lowest there, nor its charge the stable one. The cell has one defect for about 100 O, and a uniform background cancels any charge. Its O are matched to the perfect film's by the least movement, which also names any vacant site, and a distance from the defect is from the nearest of that site and its H. The O K edge is the absorption of X-rays by one O's 1s electron, in the dipole approximation, as the mean of three polarisations. The cell is made self-consistent, without spin, with a whole 1s electron or half of one taken from that O and from the cell, in the meta-GGA r²SCAN or LAK. With that density held, the empty levels are found at four special k-points. A line's energy is its level, plus the cost in total energy of the whole hole in the same functional, plus one constant for each method, which puts crystalline ZnO's highest peak at 537.6 eV, the median of seven published spectra, which span 1.1 eV. Lines are Gaussians, 1 eV wide at half height, and there are no vibrations or excitations of a second electron. Everything is for 528 to 548 eV. The edge is where the cross-section first reaches 0.25 Mb, the mean energy is weighted by it, and a peak is a maximum that stands out by 3% of the highest. An initial-state shift is the depth of r²SCAN's 1s level with no hole, less the mean in the perfect cell. For that, the levels of the half of the atoms that lie furthest from the defect are aligned with the perfect cell's. The O is the hydroxyl's, or at a vacancy the one within 4 Å whose level the vacancy changes most, up or down. It's compared with the O at the same site of the perfect film. A film's spectrum would be the mean over all its O. The initial-state shifts aren't corrected for the charged defect's periodic images or background. In, Ga and Zn count as bonded to O within 2.65, 2.35 and 2.5 Å, and to H within 2.45, 2.2 and 2.25, and H to O within 1.3.", "film's_making": "The film is modelled by 7 cubic, periodic and stoichiometric cells of 162 atoms, with no surface and no hydrogen of their own. A learned potential cooled each from a melt, at 10 K/ps from 1,900 to 700 K, at no pressure. 3 more of this film's cells were dropped for beginning to crystallise. r²SCAN relaxed the cells to zero pressure, though a cube keeps a shear stress of about 1 GPa, and aged them: it put a vacancy (neutral, and +2) or a proton at each O, or a hydride beside each metal atom, relaxed, undid that and relaxed again, and kept any form that was over 0.04 eV lower with no O–O or metal–metal bond. A wider search can still find lower ones. A sputtered or ALD film isn't made so, and its structure may differ.", "known_errors": "At three sites in r²SCAN with a whole hole, a 3×3×3 mesh in place of the four k-points changed the cross-section by 1% on average, and moved the edge and peaks by at most 0.1 eV, though a faint peak can come or go. No larger cell was tried, and no second code has repeated a spectrum.", "lab_check": "Six measured peaks of crystalline β-Ga₂O₃, In₂O₃ and Mg(OH)₂ were compared with our nearest ones. On the scale that we had fixed beforehand, from the highest peaks of ZnO and MgO, r²SCAN's with a whole hole were 1.0 eV off on average, or 30% of the peaks' spacing, which misses our bar of 15%. That matched different peaks of MgO, so after seeing the spectra we set the scale here on ZnO alone. On it the miss is 0.5 eV (15%) with a whole hole in either functional, which is no fresh test. Half a hole does as well on the oxides, but gives no separate first peak in the hydroxide. The heights weren't checked, and we found no measured spectrum of a film like these or of a defect.", "series": "O K edges: oxygen vacancies in amorphous In–Ga–Zn oxide (In:Ga:Zn = 2:1:3)", "cell": {"name": "cell 2, site 127", "atoms_with_no_defect": "In24 Ga12 Zn36 O90", "side_Å": 12.63, "film's_density_g/cm³": 6.06}, "charge": "+2", "metals_about_the_vacant_site_in_the_perfect_film": "InGaZn2", "atoms_within_4_Å_of_the_defect_or_described_below,_by_their_numbers_in_this_cell,_xyz_in_Å": "the vacant site: 0.00 0.00 0.00; Zn 71: -0.32 0.42 1.76; In 0: 2.09 0.06 -0.01; O 72: 1.06 -1.03 1.53; O 148: -1.45 -1.13 1.11; O 134: 1.44 1.33 -1.54; Zn 39: 0.36 -2.49 0.30; Ga 27: -0.20 0.97 -2.49; O 88: -1.32 2.04 -1.41; O 124: -0.15 2.42 1.49; O 130: 1.93 -1.94 -0.94; Zn 69: -1.73 2.52 0.36; O 149: -0.97 -2.74 -1.24; Ga 26: -3.13 -0.57 0.65; O 150: 0.41 -0.65 -3.28; O 129: 2.62 1.10 1.86; O 87: -3.30 1.17 0.12; Zn 37: -1.43 -1.68 -2.73; O 138: -2.03 0.14 -2.91; O 135: -1.11 0.09 3.54; In 4: 2.12 -0.52 3.29", "about_this_form": ["The film doesn't go back once this defect is undone, so its changes include a lasting rearrangement."], "O": "atom 72", "is": "the most changed O within 4 Å", "neighbours_(and_how_many_O_each_metal_has)": "Zn at 2.01 Å (4 O), Zn at 2.04 Å (5 O), In at 2.12 Å (5 O), In at 2.15 Å (5 O)", "from_the_defect_Å": 2.12, "in_the_perfect_film": "Zn at 2.06 Å (6 O), In at 2.10 Å (5 O), Zn at 2.11 Å (5 O), In at 2.37 Å (6 O)", "moved_from_there_Å": 1.01, "initial-state_shift_in_r²SCAN_eV": 0.38, "of_which_the_change_from_the_perfect_film_eV": 0.83, "absorption_in_the_perfect_film": {"cross-section_in_Mb_at_every_0.5_eV_from_528_eV": {"r²SCAN, whole hole": "0.00 0.00 0.00 0.01 0.03 0.09 0.22 0.36 0.45 0.55 0.70 0.83 0.89 0.88 0.86 0.82 0.77 0.74 0.71 0.69 0.61 0.55 0.54 0.60 0.64 0.63 0.55 0.49 0.45 0.41 0.39 0.38 0.33 0.28 0.25 0.27 0.29 0.29 0.30 0.32 0.33", "r²SCAN, half a hole": "0.00 0.00 0.01 0.02 0.07 0.16 0.28 0.40 0.51 0.62 0.72 0.80 0.87 0.92 0.92 0.91 0.93 0.93 0.94 0.86 0.72 0.65 0.68 0.76 0.82 0.80 0.70 0.62 0.57 0.55 0.52 0.46 0.37 0.32 0.32 0.33 0.33 0.33 0.35 0.36 0.37", "LAK, whole hole": "0.00 0.00 0.00 0.01 0.04 0.11 0.24 0.36 0.43 0.53 0.69 0.83 0.89 0.87 0.84 0.80 0.75 0.71 0.67 0.65 0.58 0.53 0.52 0.57 0.63 0.61 0.52 0.47 0.44 0.40 0.39 0.37 0.33 0.28 0.26 0.27 0.28 0.29 0.30 0.32 0.32"}, "peaks_in_eV_(and_Mb)": {"r²SCAN, whole hole": "534.1 (0.89), 540.1 (0.65)", "r²SCAN, half a hole": "536.8 (0.94), 540.2 (0.83)", "LAK, whole hole": "534.0 (0.89), 540.1 (0.63)"}, "edge_eV": {"r²SCAN, whole hole": 531.11, "r²SCAN, half a hole": 530.88, "LAK, whole hole": 531.03}, "mean_energy_eV": {"r²SCAN, whole hole": 538.15, "r²SCAN, half a hole": 538.3, "LAK, whole hole": 538.14}}, "absorption_with_the_defect": {"cross-section_in_Mb_at_every_0.5_eV_from_528_eV": {"r²SCAN, whole hole": "0.00 0.00 0.00 0.00 0.01 0.07 0.16 0.38 0.70 0.82 0.73 0.76 0.92 0.95 0.81 0.65 0.54 0.45 0.42 0.44 0.49 0.50 0.50 0.50 0.50 0.48 0.47 0.50 0.50 0.49 0.57 0.62 0.56 0.47 0.43 0.47 0.49 0.46 0.42 0.41 0.42", "r²SCAN, half a hole": "0.00 0.00 0.00 0.01 0.04 0.11 0.24 0.43 0.66 0.82 0.88 0.92 0.99 1.05 1.00 0.85 0.66 0.55 0.54 0.59 0.59 0.56 0.54 0.57 0.57 0.55 0.56 0.55 0.53 0.59 0.69 0.70 0.62 0.54 0.56 0.58 0.55 0.51 0.49 0.49 0.48", "LAK, whole hole": "0.00 0.00 0.00 0.00 0.02 0.08 0.18 0.44 0.73 0.78 0.71 0.80 0.94 0.90 0.73 0.59 0.49 0.43 0.41 0.42 0.48 0.48 0.48 0.48 0.47 0.45 0.45 0.48 0.48 0.48 0.55 0.60 0.54 0.45 0.42 0.47 0.48 0.44 0.41 0.41 0.42"}, "peaks_in_eV_(and_Mb)": {"r²SCAN, whole hole": "532.4 (0.82), 534.3 (0.97), 538.3 (0.51), 543.5 (0.62), 545.9 (0.49)", "r²SCAN, half a hole": "534.5 (1.05), 537.7 (0.60), 539.8 (0.58), 543.3 (0.71), 545.4 (0.58)", "LAK, whole hole": "532.3 (0.79), 534.1 (0.95), 538.3 (0.49), 543.5 (0.60), 545.8 (0.48)"}, "edge_eV": {"r²SCAN, whole hole": 531.26, "r²SCAN, half a hole": 531.03, "LAK, whole hole": 531.17}, "mean_energy_eV": {"r²SCAN, whole hole": 538.77, "r²SCAN, half a hole": 538.79, "LAK, whole hole": 538.71}}, "change_from_the_perfect_film_eV": {"edge": {"r²SCAN, whole hole": 0.15, "r²SCAN, half a hole": 0.15, "LAK, whole hole": 0.13}, "mean energy": {"r²SCAN, whole hole": 0.62, "r²SCAN, half a hole": 0.49, "LAK, whole hole": 0.57}}, "run_times": ["r²SCAN ground state, with core levels and field gradients, in VASP, 2 runs (161 to 162 atoms): 572 to 1,687 s each on 16 vCPUs (AMD EPYC, Intel Xeon).", "r²SCAN single point with a core hole, and its absorption at that density, in VASP, 2 runs (161 to 162 atoms): 1,577 to 1,910 s each on 16 vCPUs (AMD EPYC, Intel Xeon).", "r²SCAN single point with half a core hole, and its absorption at that density, in VASP, 2 runs (161 to 162 atoms): 1,299 to 1,716 s each on 16 vCPUs (AMD EPYC).", "LAK single point with a core hole, and its absorption at that density, in VASP, 2 runs (161 to 162 atoms): 1,701 to 1,949 s each on 16 vCPUs (AMD EPYC, Intel Xeon).", "LAK ground state, with core levels and field gradients, in VASP, 2 runs (161 to 162 atoms): 448 to 738 s each on 16 vCPUs (AMD EPYC, Intel Xeon)."]}